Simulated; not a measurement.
{"step": "CH3CH2CH3* → CH3CH2CH2* + H*", "face": "δ-Ni₂Si(100)", "about": "Part of a network of reactions for the thermal atomic layer deposition of Ni2Si on itself. The slab was cut from the crystal at rev-vdW-DF2's lattice (a = 5.016, b = 3.715, c = 7.040 Å), and is 6.9 Å thick, with its lowest 44% of atoms held and Ni outermost. In rev-vdW-DF2 it had the lowest surface energy, by only 1 to 3%, of 57 endings of 9 low-index faces that aren't polar, each in its smallest cell, at chemical potentials midway between those of the film's equilibria with its two neighbouring solids. In rev-vdW-DF2's tests of this slab with Cl, CO and an adatom, a finer k-mesh than the energies' moved an energy of adsorption by up to 0.007 eV (0.5%), a wider cell (where the site was the same) by 0.009 eV (0.7%), and more held layers by 0.07 eV (5.0%), where the percentages are of those energies' mean size. The film is taken to be this form of the crystal, though it may grow in another, or be amorphous.", "method": "Plane-wave PAW DFT in our DFT code. rev-vdW-DF2 made the structures and vibrations, from starts that learned potentials proposed, and r²SCAN+rVV10, optB88-vdW and RPBE are single points on those structures. optB88-vdW is close kin to rev-vdW-DF2, so their agreement shows little, and RPBE has no dispersion, so it binds large fragments too weakly. A star marks what is adsorbed. Each fragment is alone in its cell on a clean face, where a film that grows is crowded and rough. Energies are electronic, with no zero-point energy unless they say so. The slab is Ni48Si24, with its lowest 32 atoms held, in a cell of 1.05 nm² by 25 Å, with a dipole correction. Its k-mesh is 2×2 shifted for structures and 3×3 for energies, which are extrapolated from a Gaussian smearing of 0.2 eV. Each energy had a search for lower electronic states. rev-vdW-DF2's also tested for a magnet, and the other methods have spin only where it found one. Wavenumbers are with the slab held still, so by the reduced mass the stretch of a bond to one of its atoms is too low, by up to about half where that atom is much the lighter. Reactants and products are each at their lowest found, and apart, from runs that aren't among those timed here. Free molecules and solids were relaxed in rev-vdW-DF2 too, in cells and meshes of their own, and each method has one cutoff for them and the slab. Atoms count as bonded within 1.22 times the sum of their covalent radii plus 0.1 Å, and hollows of different stacking aren't told apart.", "search": "The learned potential PET-MAD began 18 scans and 40 guesses with the bonds half made, and refined the lowest, which it also tried at 24 other places. Another learned potential climbed from 32 copies of the lowest tops. DFT tried 4 of the lowest paths, and a lower one may exist. Moves between sites and conformers are taken to be faster than the step. One calculator jumped between all these structures, which is the likely cause of any warning on its trajectory's energy.", "known_errors": ["Against 15 barriers of small molecules on Ru, Rh, Ir and NiAl, derived from measurements (three are those of functionals that match molecular beams, one of them RPBE), the mean absolute error was 0.41 eV (46% of the mean size) in rev-vdW-DF2, 0.50 (55%) in r²SCAN+rVV10, 0.35 (39%) in optB88-vdW and 0.16 (18%) in RPBE. On average rev-vdW-DF2 put the 7 from the gas 0.56 eV (77%) too low, the 5 splittings on the surface 0.29 eV (31%) too low and the 3 recombinations 0.28 eV (22%) too high. In rev-vdW-DF2, 29 differences between them of over 0.2 eV (0.87 on average) were 58% off, and 86% had the right sign. So rev-vdW-DF2 missed our pass mark (0.2 eV and 25%, with differences under 50% off and 85% right in sign). RPBE met it. Trends between faces are barely tested. No measured case had a halogen, a precursor or a large ligand, or was on Mo or a silicide.", "A random 162 steps were searched again on PET-MAD alone, about three times as hard and from another seed. In rev-vdW-DF2 its top was over 0.1 eV lower (about 14% of a typical barrier) in 24, and that much higher in 11. Only 10 of the lower ones were converged saddles that lead to the products, and those were at most 0.5 eV lower.", "As a test of the program alone, VASP made r²SCAN+rVV10 single points on the same structures for 1099 steps of smaller fragments without spin. Its barriers differed from our DFT code's by a mean 0.004 eV (0.6% of their mean size), and by at most 0.03."], "outcome": "The top is a saddle that was converged on DFT's forces, with a negative curvature along its mode. DFT relaxations from its two sides gave the structures before and after it. Those could stop at 0.05 eV/Å, so either may be a shelf and no true minimum.", "top_above_the_reactants_eV": {"rev-vdW-DF2": 0.82, "r²SCAN+rVV10": 0.85, "optB88-vdW": 0.92, "RPBE": 0.92, "range": "0.10 eV, 11% of their mean size (0.10 eV without RPBE)"}, "top_above_the_free_molecule_eV": {"rev-vdW-DF2": 0.28, "r²SCAN+rVV10": 0.15, "optB88-vdW": 0.34, "RPBE": 1.08, "range": "0.93 eV, 201% of their mean size (0.19 eV without RPBE)", "signs": "agree"}, "reaction_energy_eV": {"rev-vdW-DF2": 0.39, "r²SCAN+rVV10": 0.38, "optB88-vdW": 0.47, "RPBE": 0.47, "range": "0.09 eV, 21% of their mean size (0.09 eV without RPBE)", "signs": "agree"}, "rates": {"about": "By transition-state theory, at kT/h over the highest in free energy of the top and the two sides, with no tunnelling, diffusion or count of equivalent paths. Where two fragments meet, a constant is per site, and is to be multiplied by both coverages. The adsorbate's atoms vibrate harmonically on a rigid slab, with imaginary modes and those under 50 cm⁻¹ raised to that, which understates the entropy of what is loosely bound.", "°C": [200, 300, 400], "forward": {"rev-vdW-DF2_zero_point_change_to_the_top_eV": -0.15, "rev-vdW-DF2_prefactor_over_the_top_at_300_°C_per_s": "2.4e+12", "log10_rate_constant_per_s": {"rev-vdW-DF2": [5.1, 6.5, 7.4], "r²SCAN+rVV10": [4.8, 6.2, 7.2], "optB88-vdW": [4.1, 5.6, 6.7], "RPBE": [4.1, 5.6, 6.6], "range": [1.0, 0.9, 0.8], "range_without_RPBE": [1.0, 0.9, 0.7]}}, "backward": {"rev-vdW-DF2_zero_point_change_to_the_top_eV": -0.03, "rev-vdW-DF2_prefactor_over_the_top_at_300_°C_per_s": "1.1e+13", "log10_rate_constant_per_s": {"rev-vdW-DF2": [8.7, 9.5, 10.0], "r²SCAN+rVV10": [8.3, 9.2, 9.8], "optB88-vdW": [8.6, 9.4, 10.0], "RPBE": [8.5, 9.4, 10.0], "range": [0.4, 0.3, 0.2], "range_without_RPBE": [0.4, 0.3, 0.2]}}, "from_the_gas": {"about": "Of an ideal gas that is trapped at every collision, and then either leaves or takes this step, on 15 sites a nm².", "collisions_per_site_and_s_at_10_Pa": [12000.0, 11000.0, 10000.0], "log10_chance_per_collision": {"rev-vdW-DF2": [-5.3, -4.9, -4.6], "r²SCAN+rVV10": [-3.9, -3.8, -3.6], "optB88-vdW": [-5.9, -5.4, -5.0], "RPBE": [-13.8, -11.9, -10.6], "range": [9.9, 8.1, 7.0], "range_without_RPBE": [2.0, 1.6, 1.4]}}}, "in_rev-vdW-DF2": {"apart": {"CH3CH2CH3*": "no bond to the slab", "CH3CH2CH2*": "C to 1 Ni and 1 Si; H to 1 Ni", "H*": "H to 2 Ni"}, "along_the_path": {"before": {"eV_against_the_top_on_the_structures_mesh": -0.81, "parting_C8–H10_Å": 1.13, "bonded": "H to 1 Ni"}, "top": {"eV_against_the_top_on_the_structures_mesh": 0.0, "parting_C8–H10_Å": 1.69, "bonded": "C to 1 Ni; H to 1 Ni"}, "after": {"eV_against_the_top_on_the_structures_mesh": -0.28, "parting_C8–H10_Å": 2.57, "bonded": "C to 1 Ni; H to 2 Ni"}}, "at_the_top": {"bonds_to_the_slab_Å": {"C8–Ni(s)": [2.05], "H10–Ni(s)": [1.52]}, "own_bonds_Å": {"C1–C5": 1.52, "C5–C8": 1.52}, "bader_charge_e": -0.12, "bader_charges_e": {"C1": 0.02, "C5": 0.07, "C8": -0.15}, "work_function_eV": {"clean": 4.95, "with_it": 4.4}, "d_band_centre_of_the_bonded_atoms_when_clean_eV": -1.33, "largest_move_of_a_slab_atom_Å": 0.24, "wavenumbers_cm-1": "875i 50 64 107 145 211 290 359 370 487 669 752 852 939 993 1052 1117 1184 1232 1302 1318 1381 1400 1413 1428 1789 2656 2870 2942 2957 2970 2992 3030", "structure_Å": "C1 0.00 0.00 2.70; H2 -1.01 0.13 3.11; H3 0.70 0.63 3.28; H4 0.03 0.44 1.67; C5 0.42 -1.46 2.68; H6 0.38 -1.84 3.72; H7 -0.31 -2.05 2.11; C8 1.83 -1.72 2.17; H9 2.57 -1.16 2.77; H10 2.58 -0.73 1.01; H11 2.12 -2.78 2.22; Ni(s) 1.89 -1.75 0.12"}}, "notes": ["In RPBE the reactant lies above the free molecule at this structure, so that method's rates here mean little.", "No barrier was sought between the gas and its adsorbed state."], "run_times": ["a search for a fragment's poses with the learned potential PET-MAD (83 atoms): 701 s on 16 vCPUs (AMD EPYC).", "a search for a step's saddles with the learned potential PET-MAD (83 atoms): 393 s on 16 vCPUs (AMD EPYC).", "rev-vdW-DF2 search for a saddle and its ends in our DFT code, with the learned potential PET-MAD choosing the steps, 2 runs (83 atoms): 563 to 651 s each on 16 vCPUs (AMD EPYC).", "rev-vdW-DF2 relaxation of a slab in our DFT code (72 atoms): 23 s on 16 vCPUs (AMD EPYC).", "rev-vdW-DF2 single point on a slab in our DFT code, with a search for lower electronic states, 3 runs (72 to 83 atoms): 17 to 347 s each on 16 vCPUs (AMD EPYC).", "r²SCAN+rVV10 single point on a slab in our DFT code, with a search for lower electronic states, 2 runs (72 to 83 atoms): 100 to 120 s each on 16 vCPUs (AMD EPYC).", "optB88-vdW single point on a slab in our DFT code, with a search for lower electronic states, 2 runs (72 to 83 atoms): 37 to 56 s each on 16 vCPUs (AMD EPYC).", "RPBE single point on a slab in our DFT code, with a search for lower electronic states, 2 runs (72 to 83 atoms): 30 to 51 s each on 16 vCPUs (AMD EPYC).", "searches for saddles and their ends with a learned potential, and not DFT (83 atoms): 15 s on one shared H100.", "rev-vdW-DF2 force constants of an adsorbate by finite differences in our DFT code, 2 runs (83 atoms): 325 to 431 s each on 16 vCPUs (AMD EPYC)."]}